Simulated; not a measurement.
{"film": "hydrogenated amorphous carbon (a-C:H) with 36% H", "gas": "H₂", "bond": "C=C", "reaction": "C=C + H₂ → C(H)–CH, an addition that leaves a single bond", "method": "Plane-wave PAW DFT in VASP 6.6.1, at Γ, in fixed periodic cells with one molecule and no spin. The learned potential PET-MAD, with D3(BJ), proposed paths from each bond's roomiest sides, chose the bonds that DFT repeats, and chose the optimiser's steps. r²SCAN+rVV10 converged every minimum and saddle on its own forces at 400 eV, and relaxed down both sides of each saddle. Vibrations, and the energies that an outcome or a doubt quotes, are also at those settings. The other energies are single points at those structures, at 600 eV and with harder PAW datasets for most non-metals, in r²SCAN+rVV10, r²SCAN, rev-vdW-DF2 and PBE0-D3(BJ), of which the last three may prefer other structures. The top and the products were also tried as a triplet and with opposed spins, in r²SCAN+rVV10.", "cells": "The film is modelled by 5 periodic cells, with no surface, which were chosen from 12 for a low energy and a wide gap. Each was built from chosen groups, with no dangling bond, by Wooten, Winer and Weaire's bond switching on our own rough springs, at a chosen 1.75 g/cm³, so its chemistry is assumed, and a deposited film has more defects. The learned potential PET-MAD-S 1.6 then relaxed each, with or without a brief anneal, and kept whichever of 20 or more local disturbances lowered it, and r²SCAN+rVV10 relaxed it to zero stress. This record uses 3 of them, with their atoms relaxed again in VASP.", "atoms_in_a_cell": {"C": 96, "H": 54}, "check_against_measurements": "These reactions missed our check against the literature, which is thin, and covers only H₂O and H₂ at Si–O, Ge–O, Si–Si and Si–N. With zero-point energies, r²SCAN+rVV10's lowest energies of reaction were 0.5 to 1.6 eV under four measured enthalpies, in silica, a sodium silicate and amorphous silicon, with one sign right. That mean error of 1.1 eV, or 530% of their size, misses both our first mark of 35% and the looser 0.3 eV that replaced it. Looking afterwards, we found each measured value between our lowest and typical ones, so these quickly made cells' most strained bonds are probably weaker than those that such measurements see. Only two of three measured orders were right, as H₂ came out harder to free from silicon than from its nitride. Two barriers met their mark of 25% on average, which says little: H₂'s release from silicon was 36% too high, and SiO₂'s typical barrier for H₂O matched a value that a model only extrapolates from the growth of cracks.", "known_errors": "In 14 such reactions of small molecules, all four functionals put the top too low against CCSD(T), by 0.16 to 0.23 eV on average (12 to 18%). So their agreement doesn't bound the error, and a rate may be 10³ to 10⁴ times too high at 25 °C, though tunnelling would raise the true one. Their energies of reaction were 0.03 to 0.05 eV off (4 to 8%). At 26 bonds in films, none of them a sulphide or selenide, our second DFT code agreed in r²SCAN+rVV10 to about 0.01 eV (1 to 2%). So did a 2×2×2 mesh, but for In₂O₃ and silicon's Si–Si, where it was 0.05 to 0.08 eV higher (3 to 13%). The search can miss the molecule's lowest pose near a bond, which leaves a barrier too low. The rest is by the learned potential. In a cell twice as wide, tops moved by 0.05 eV on average (3%) and products by 0.08 eV (13%), mostly down. The choice of random bonds leaves a typical value unsure by about 0.2 eV (11% of a top, and 27% of an energy of reaction), and a lowest value depends on these cells' few most strained bonds. In eight cases of silicon's compounds with no metal, a search with twice the effort moved no lowest or median top or energy of reaction by over 0.07 eV (7% of their mean size).", "definitions": "The molecule H–Y splits across one of the film's bonds M–X, to give M–Y and X–H. Here M is C, X is C, and Y is the molecule's other H. Energies over the free gas include the strain of making room in a cell of fixed volume, which a surface would spare, and which can outweigh the bonds' own energies in a dense film or for a large molecule. The molecule reacts alone, inside the film. A second molecule, a surface, a charge or a radical can lower the barrier greatly. Other reactions, as where H goes to an atom that isn't bonded to M, weren't searched, and may be easier or end lower. These products too may lie lower once they have moved further apart. The top is the path's highest saddle, and the barrier counts from the lowest minimum found before it, which is usually the intact molecule near the bond or bound to M. Its way through the film to that minimum isn't included, and may be the slower step. The potential also proposed other forms of the molecule and of the products near the path's two ends, and the ways between those and the path weren't followed. The energy of reaction is that of the products' lowest form found. Where the film relaxed lower once the gas was taken away, energies count from that. Rates are for one bond, by harmonic transition-state theory, with no tunnelling or back reaction. Only the molecule, M, X and X's own H vibrate, none more softly than 60 cm⁻¹. A prefactor goes with the barrier as given, and so holds the zero-point term. The rate at 1 bar is the rate once there times the chance that a molecule is there, in equilibrium with an ideal gas, and free energies have each gas at 1 bar. The film needn't last at these temperatures.", "search": "The cells have 116 such bonds, counting each from both ends. The potential searched 24 at random, and 24 more whose tops or products were their cell's lowest in a quicker look at the rest. At the random ones it found a saddle at 22, no path at 1 and other bonds reacting too or instead at 1. Those counts aren't DFT's.", "summary_eV": {"the barrier at the bond with the lowest top": {"r²SCAN+rVV10": 1.81, "r²SCAN": 1.84, "rev-vdW-DF2": 1.79, "PBE0-D3(BJ)": 2.08, "note": "Of the 7 bonds studied, the molecule splits at another bond first at 2. M and X stay bonded. "}, "the lowest energy of reaction": {"r²SCAN+rVV10": -1.75, "r²SCAN": -1.67, "rev-vdW-DF2": -1.59, "PBE0-D3(BJ)": -1.84, "note": "M and X stay bonded."}, "a typical top over the free gas": {"r²SCAN+rVV10": 3.05, "r²SCAN": 3.18, "rev-vdW-DF2": 3.0, "PBE0-D3(BJ)": 3.03, "note": "It's over 3 bonds. M and X stay bonded at 3 of them."}, "a typical barrier": {"r²SCAN+rVV10": 3.05, "r²SCAN": 3.07, "rev-vdW-DF2": 3.0, "PBE0-D3(BJ)": 3.05, "note": "It's over 3 bonds. M and X stay bonded at 3 of them."}, "a typical energy of reaction": {"r²SCAN+rVV10": -0.76, "r²SCAN": -0.67, "rev-vdW-DF2": -0.61, "PBE0-D3(BJ)": -0.92, "note": "It's over 3 bonds. M and X stay bonded at 3 of them."}}, "methods_agree_on": {"the sign of the lowest energy of reaction": true, "the sign of a typical energy of reaction": true, "the order of the bonds' tops": true, "the order of their energies of reaction": true}, "bonds": [{"cell": 2, "atoms_M_and_X": [5, 18], "chosen_for": "a low top", "outcome": "By DFT, the molecule splits at another bond first, so only these products are given, as DFT relaxed them from the potential's. M and X stay bonded in the products.", "over_the_free_gas_and_the_bare_film_eV": {"products": {"r²SCAN+rVV10": -1.41, "r²SCAN": -1.31, "rev-vdW-DF2": -1.26, "PBE0-D3(BJ)": -1.59}}, "r²SCAN+rVV10": {"zero-point_energies_to_add_eV": {"products": 0.38}, "bare_film": {"M's_neighbours_Å": "C 1.36, C 1.45, C 1.51", "X's_neighbours_Å": "C 1.36, C 1.52, C 1.52", "angles_at_X_from_M_degrees": [110, 120], "distances_Å": {"M–X": 1.36}, "Bader_charges": {"M": -0.1, "X": 0.0}, "gap_at_Γ_eV": {"r²SCAN+rVV10": 2.04, "PBE0-D3(BJ)": 3.52}}, "products": {"distances_Å": {"M–X": 1.54, "M–Y": 1.1, "Y–H": 2.18, "X–H": 1.09}, "Bader_charges": {"M": 0.03, "X": 0.02, "Y": 0.01, "H": 0.0}, "Y's_neighbours_Å": "C 1.10", "gap_at_Γ_eV": {"r²SCAN+rVV10": 2.21, "PBE0-D3(BJ)": 3.66}}, "atoms_about_M_in_the_products_Å": "C(M) 0.00 0.00 0.00; H(Y) -0.49 0.92 -0.34; C 0.56 -0.61 -1.23; C(X) 1.23 0.46 0.81; C -1.06 -0.66 0.91; H(H) 1.10 1.52 1.02; H -0.06 -0.86 -2.08; H -0.87 1.28 1.71; C 1.89 -0.56 -1.28; C -1.08 0.28 2.10; C 2.45 0.28 -0.18; C -2.52 -0.58 0.32; C 1.40 -0.21 2.19; C -0.84 -2.18 1.25; H -2.30 1.55 -0.36; C -2.76 0.59 -0.59; C 0.09 -0.06 3.04; C 1.61 -1.71 2.00; C 2.60 1.75 -0.73; H -0.77 1.71 -2.68; C 0.91 3.33 -1.44; C 3.74 -0.11 0.60; C 2.74 0.30 2.89; C 2.97 2.67 0.20; C 1.05 4.07 -0.31; C 3.71 0.83 1.81; C 3.38 2.22 1.47; C 2.42 4.07 0.34; C 3.13 3.14 2.42", "rates": {"25 °C": {"free_energy_of_reaction_eV": -0.71}, "400 °C": {"free_energy_of_reaction_eV": -0.17}, "900 °C": {"free_energy_of_reaction_eV": 0.58}}}}, {"cell": 2, "atoms_M_and_X": [20, 10], "chosen_for": "being typical", "outcome": "The path has one saddle. M and X stay bonded in the products.", "over_the_free_gas_and_the_bare_film_eV": {"before the top": {"r²SCAN+rVV10": -0.12, "r²SCAN": -0.02, "rev-vdW-DF2": -0.13, "PBE0-D3(BJ)": -0.13}, "top": {"r²SCAN+rVV10": 3.16, "r²SCAN": 3.28, "rev-vdW-DF2": 3.11, "PBE0-D3(BJ)": 3.13}, "products": {"r²SCAN+rVV10": -0.81, "r²SCAN": -0.73, "rev-vdW-DF2": -0.69, "PBE0-D3(BJ)": -0.98}}, "barrier_eV": {"r²SCAN+rVV10": 3.29, "r²SCAN": 3.3, "rev-vdW-DF2": 3.24, "PBE0-D3(BJ)": 3.26}, "r²SCAN+rVV10": {"zero-point_energies_to_add_eV": {"before the top": 0.04, "top": 0.09, "products": 0.39}, "top's_imaginary_wavenumber_with_the_rest_of_the_film_held_per_cm": 2000, "bare_film": {"M's_neighbours_Å": "C 1.32, C 1.51, C 1.55", "X's_neighbours_Å": "C 1.32, C 1.49, C 1.49", "angles_at_X_from_M_degrees": [116, 126], "distances_Å": {"M–X": 1.32}, "Bader_charges": {"M": 0.12, "X": -0.22}, "gap_at_Γ_eV": {"r²SCAN+rVV10": 2.04, "PBE0-D3(BJ)": 3.52}}, "before the top": {"distances_Å": {"M–X": 1.32, "M–Y": 3.54, "Y–H": 0.75, "X–H": 4.03}, "Bader_charges": {"M": 0.04, "X": -0.14, "Y": 0.01, "H": -0.02}, "Y's_neighbours_Å": "H 0.75", "gap_at_Γ_eV": {"r²SCAN+rVV10": 2.03, "PBE0-D3(BJ)": 3.51}}, "top": {"distances_Å": {"M–X": 1.43, "M–Y": 1.51, "Y–H": 1.13, "X–H": 1.5}, "Bader_charges": {"M": -0.12, "X": -0.11, "Y": 0.24, "H": -0.13}, "other_bonds_changed": {"made": {"C(X)–H(Y)": 1}}, "gap_at_Γ_eV": {"r²SCAN+rVV10": 1.64, "PBE0-D3(BJ)": 3.13}}, "products": {"distances_Å": {"M–X": 1.52, "M–Y": 1.08, "Y–H": 2.07, "X–H": 1.09}, "Bader_charges": {"M": -0.01, "X": 0.02, "Y": 0.03, "H": 0.01}, "Y's_neighbours_Å": "C 1.08", "gap_at_Γ_eV": {"r²SCAN+rVV10": 1.96, "PBE0-D3(BJ)": 3.44}}, "atoms_about_M_at_the_top_Å": "C(M) 0.00 0.00 0.00; C(X) -0.78 -0.25 1.17; C 0.71 -1.12 -0.70; H(Y) 0.37 0.09 1.46; C -0.22 1.44 -0.49; H 0.65 2.09 -0.25; C 0.57 -0.78 -2.13; C -1.90 0.78 1.26; C -1.41 1.99 0.41; H(H) -0.09 -0.02 2.49; C -0.39 1.52 -2.01; C -1.36 -1.66 1.41; C 2.20 -1.34 -0.32; C 0.13 -2.61 -0.46; C -0.01 0.41 -2.70; C -1.17 -2.53 0.18; H 2.65 0.73 -0.68; H -2.87 -0.09 -0.48; C 2.97 -0.08 -0.01; H 2.21 -1.97 0.59; H 2.86 0.26 1.03; C -3.03 -0.04 0.60; C -2.87 -1.41 1.28; C -0.93 -2.18 2.74; C -2.32 1.01 2.67; H -0.17 -2.96 2.69; C 0.63 2.71 3.22; C -1.85 2.06 3.38; H 0.73 1.87 3.92; C -1.20 -1.70 3.99; C -2.11 -0.59 4.39", "rates": {"25 °C": {"log10_prefactor_per_s": 10.1, "log10_rate_once_there_per_s": -45.5, "log10_rate_at_1_bar_per_s": -47.5, "its_range_over_the_methods": [-49.5, -46.6], "free_energy_of_reaction_eV": -0.11}, "400 °C": {"log10_prefactor_per_s": 9.8, "log10_rate_once_there_per_s": -14.8, "log10_rate_at_1_bar_per_s": -17.4, "its_range_over_the_methods": [-18.3, -17.0], "free_energy_of_reaction_eV": 0.43}, "900 °C": {"log10_prefactor_per_s": 9.6, "log10_rate_once_there_per_s": -4.5, "log10_rate_at_1_bar_per_s": -7.2, "its_range_over_the_methods": [-7.7, -7.0], "free_energy_of_reaction_eV": 1.17}}}}, {"cell": 2, "atoms_M_and_X": [21, 4], "chosen_for": "a low top", "outcome": "By DFT, the molecule splits at another bond first, so only these products are given, as DFT relaxed them from the potential's. M and X stay bonded in the products.", "over_the_free_gas_and_the_bare_film_eV": {"products": {"r²SCAN+rVV10": -1.35, "r²SCAN": -1.24, "rev-vdW-DF2": -1.22, "PBE0-D3(BJ)": -1.47}}, "r²SCAN+rVV10": {"zero-point_energies_to_add_eV": {"products": 0.38}, "bare_film": {"M's_neighbours_Å": "C 1.36, C 1.52, C 1.53", "X's_neighbours_Å": "C 1.36, C 1.48, C 1.51", "angles_at_X_from_M_degrees": [117, 124], "distances_Å": {"M–X": 1.36}, "Bader_charges": {"M": 0.08, "X": -0.13}, "gap_at_Γ_eV": {"r²SCAN+rVV10": 2.04, "PBE0-D3(BJ)": 3.52}}, "products": {"distances_Å": {"M–X": 1.56, "M–Y": 1.1, "Y–H": 2.11, "X–H": 1.1}, "Bader_charges": {"M": 0.06, "X": 0.04, "Y": -0.03, "H": 0.01}, "Y's_neighbours_Å": "C 1.10", "gap_at_Γ_eV": {"r²SCAN+rVV10": 2.21, "PBE0-D3(BJ)": 3.68}}, "atoms_about_M_in_the_products_Å": "C(M) 0.00 0.00 0.00; H(Y) -0.38 -0.63 0.82; C 1.50 0.19 0.37; C -0.90 1.27 0.01; C(X) -0.24 -0.84 -1.30; H(H) -0.91 -1.64 -0.96; H 1.98 0.92 -0.29; H -0.78 0.83 2.08; C 2.03 -1.23 0.24; C -2.29 0.86 -0.49; C -0.88 1.78 1.55; C -0.40 2.31 -1.05; C -1.04 -0.11 -2.37; C 1.73 0.50 1.88; C 0.94 -1.64 -1.83; H 0.99 2.48 0.76; C 1.67 -2.16 -0.67; C -2.35 0.35 -1.72; C -0.13 0.94 -3.06; H -1.66 -2.56 1.66; H -2.92 -2.39 -0.43; C -1.57 -1.20 -3.28; H -1.70 -2.14 -2.73; C 1.29 -1.98 -3.09; C -0.69 -4.13 0.10; C -0.31 -4.41 -1.27", "rates": {"25 °C": {"free_energy_of_reaction_eV": -0.66}, "400 °C": {"free_energy_of_reaction_eV": -0.12}, "900 °C": {"free_energy_of_reaction_eV": 0.63}}}}, {"cell": 2, "atoms_M_and_X": [30, 33], "chosen_for": "low products", "outcome": "The path has one saddle. M and X stay bonded in the products.", "over_the_free_gas_and_the_bare_film_eV": {"before the top": {"r²SCAN+rVV10": -0.12, "r²SCAN": -0.02, "rev-vdW-DF2": -0.12, "PBE0-D3(BJ)": -0.13}, "top": {"r²SCAN+rVV10": 2.84, "r²SCAN": 2.96, "rev-vdW-DF2": 2.82, "PBE0-D3(BJ)": 2.86}, "products": {"r²SCAN+rVV10": -1.75, "r²SCAN": -1.67, "rev-vdW-DF2": -1.59, "PBE0-D3(BJ)": -1.84}}, "barrier_eV": {"r²SCAN+rVV10": 2.96, "r²SCAN": 2.98, "rev-vdW-DF2": 2.95, "PBE0-D3(BJ)": 2.99}, "r²SCAN+rVV10": {"zero-point_energies_to_add_eV": {"before the top": 0.04, "top": 0.1, "products": 0.37}, "top's_imaginary_wavenumber_with_the_rest_of_the_film_held_per_cm": 1849, "bare_film": {"M's_neighbours_Å": "H 1.10, C 1.35, C 1.53", "X's_neighbours_Å": "H 1.09, C 1.35, C 1.55", "angles_at_X_from_M_degrees": [118, 126], "distances_Å": {"M–X": 1.35}, "Bader_charges": {"M": 0.01, "X": -0.13}, "gap_at_Γ_eV": {"r²SCAN+rVV10": 2.04, "PBE0-D3(BJ)": 3.52}}, "before the top": {"distances_Å": {"M–X": 1.35, "M–Y": 3.84, "Y–H": 0.75, "X–H": 3.68}, "Bader_charges": {"M": -0.18, "X": 0.07, "Y": -0.01, "H": 0.0}, "Y's_neighbours_Å": "H 0.75", "gap_at_Γ_eV": {"r²SCAN+rVV10": 2.04, "PBE0-D3(BJ)": 3.52}}, "top": {"distances_Å": {"M–X": 1.47, "M–Y": 1.59, "Y–H": 1.11, "X–H": 1.52}, "Bader_charges": {"M": -0.19, "X": -0.05, "Y": 0.2, "H": -0.1}, "other_bonds_changed": {"made": {"C(X)–H(Y)": 1}}, "gap_at_Γ_eV": {"r²SCAN+rVV10": 1.8, "PBE0-D3(BJ)": 3.26}}, "products": {"distances_Å": {"M–X": 1.56, "M–Y": 1.1, "Y–H": 2.33, "X–H": 1.1}, "Bader_charges": {"M": 0.02, "X": 0.03, "Y": -0.02, "H": 0.0}, "Y's_neighbours_Å": "C 1.10", "gap_at_Γ_eV": {"r²SCAN+rVV10": 2.03, "PBE0-D3(BJ)": 3.51}}, "rates": {"25 °C": {"log10_prefactor_per_s": 10.0, "log10_rate_once_there_per_s": -40.1, "log10_rate_at_1_bar_per_s": -42.0, "its_range_over_the_methods": [-44.0, -41.7], "free_energy_of_reaction_eV": -1.08}, "400 °C": {"log10_prefactor_per_s": 9.8, "log10_rate_once_there_per_s": -12.3, "log10_rate_at_1_bar_per_s": -14.9, "its_range_over_the_methods": [-15.8, -14.8], "free_energy_of_reaction_eV": -0.55}, "900 °C": {"log10_prefactor_per_s": 9.7, "log10_rate_once_there_per_s": -3.1, "log10_rate_at_1_bar_per_s": -5.7, "its_range_over_the_methods": [-6.2, -5.6], "free_energy_of_reaction_eV": 0.17}}}}, {"cell": 3, "atoms_M_and_X": [15, 17], "chosen_for": "a low top", "outcome": "The path has one saddle. The products' lowest form is 0.77 eV under the path's own end. M and X stay bonded in the products.", "over_the_free_gas_and_the_bare_film_eV": {"before the top": {"r²SCAN+rVV10": -0.12, "r²SCAN": -0.03, "rev-vdW-DF2": -0.15, "PBE0-D3(BJ)": -0.13}, "products": {"r²SCAN+rVV10": -1.31, "r²SCAN": -1.2, "rev-vdW-DF2": -1.16, "PBE0-D3(BJ)": -1.41}}, "barrier_eV": {"r²SCAN+rVV10": 1.81, "r²SCAN": 1.84, "rev-vdW-DF2": 1.79, "PBE0-D3(BJ)": 2.08}, "r²SCAN+rVV10": {"zero-point_energies_to_add_eV": {"before the top": 0.02, "top": 0.09, "products": 0.39}, "top's_imaginary_wavenumber_with_the_rest_of_the_film_held_per_cm": 1074, "bare_film": {"M's_neighbours_Å": "C 1.35, C 1.48, C 1.51", "X's_neighbours_Å": "C 1.35, C 1.50, C 1.57", "angles_at_X_from_M_degrees": [116, 121], "distances_Å": {"M–X": 1.35}, "Bader_charges": {"M": 0.01, "X": -0.1}, "gap_at_Γ_eV": {"r²SCAN+rVV10": 2.22, "PBE0-D3(BJ)": 3.67}}, "before the top": {"distances_Å": {"M–X": 1.35, "M–Y": 5.31, "Y–H": 0.75, "X–H": 5.8}, "Bader_charges": {"M": -0.17, "X": 0.08, "Y": 0.0, "H": 0.0}, "Y's_neighbours_Å": "H 0.75", "gap_at_Γ_eV": {"r²SCAN+rVV10": 2.22, "PBE0-D3(BJ)": 3.68}}, "top": {"distances_Å": {"M–X": 1.4, "M–Y": 1.51, "Y–H": 0.95, "X–H": 2.55}, "Bader_charges": {"M": -0.04, "X": -0.08, "Y": -0.02, "H": 0.06}, "gap_at_Γ_eV": {"r²SCAN+rVV10": 1.02, "PBE0-D3(BJ)": 2.32}}, "products": {"distances_Å": {"M–X": 1.55, "M–Y": 1.09, "Y–H": 3.03, "X–H": 1.1}, "Bader_charges": {"M": 0.02, "X": 0.04, "Y": 0.0, "H": -0.02}, "Y's_neighbours_Å": "C 1.09", "gap_at_Γ_eV": {"r²SCAN+rVV10": 2.2, "PBE0-D3(BJ)": 3.66}}, "rates": {"25 °C": {"log10_prefactor_per_s": 9.1, "its_range_over_the_methods": [-26.8, -21.7], "free_energy_of_reaction_eV": -0.61}, "400 °C": {"log10_prefactor_per_s": 8.7, "its_range_over_the_methods": [-8.4, -6.1], "free_energy_of_reaction_eV": -0.07}, "900 °C": {"log10_prefactor_per_s": 8.5, "its_range_over_the_methods": [-2.1, -0.7], "free_energy_of_reaction_eV": 0.67}}}}, {"cell": 3, "atoms_M_and_X": [19, 30], "chosen_for": "being typical", "outcome": "The path has one saddle. M and X stay bonded in the products.", "over_the_free_gas_and_the_bare_film_eV": {"before the top": {"r²SCAN+rVV10": 0.26, "r²SCAN": 0.37, "rev-vdW-DF2": 0.29, "PBE0-D3(BJ)": 0.21}, "top": {"r²SCAN+rVV10": 2.93, "r²SCAN": 3.06, "rev-vdW-DF2": 2.87, "PBE0-D3(BJ)": 2.89}, "products": {"r²SCAN+rVV10": -0.9, "r²SCAN": -0.81, "rev-vdW-DF2": -0.7, "PBE0-D3(BJ)": -1.09}}, "barrier_eV": {"r²SCAN+rVV10": 2.66, "r²SCAN": 2.69, "rev-vdW-DF2": 2.58, "PBE0-D3(BJ)": 2.68}, "r²SCAN+rVV10": {"zero-point_energies_to_add_eV": {"before the top": 0.13, "top": 0.07, "products": 0.39}, "top's_imaginary_wavenumber_with_the_rest_of_the_film_held_per_cm": 1868, "bare_film": {"M's_neighbours_Å": "C 1.32, C 1.49, C 1.53", "X's_neighbours_Å": "H 1.08, C 1.32, C 1.48", "angles_at_X_from_M_degrees": [117, 122], "distances_Å": {"M–X": 1.32}, "Bader_charges": {"M": -0.22, "X": 0.14}, "gap_at_Γ_eV": {"r²SCAN+rVV10": 2.22, "PBE0-D3(BJ)": 3.67}}, "before the top": {"distances_Å": {"M–X": 1.33, "M–Y": 2.83, "Y–H": 0.75, "X–H": 3.06}, "Bader_charges": {"M": 0.1, "X": -0.18, "Y": -0.03, "H": 0.03}, "Y's_neighbours_Å": "H 0.75", "gap_at_Γ_eV": {"r²SCAN+rVV10": 2.27, "PBE0-D3(BJ)": 3.72}}, "top": {"distances_Å": {"M–X": 1.43, "M–Y": 1.52, "Y–H": 1.11, "X–H": 1.52}, "Bader_charges": {"M": -0.08, "X": -0.1, "Y": -0.15, "H": 0.24}, "gap_at_Γ_eV": {"r²SCAN+rVV10": 1.75, "PBE0-D3(BJ)": 3.17}}, "products": {"distances_Å": {"M–X": 1.52, "M–Y": 1.09, "Y–H": 2.15, "X–H": 1.07}, "Bader_charges": {"M": 0.04, "X": 0.03, "Y": -0.01, "H": -0.02}, "Y's_neighbours_Å": "C 1.09", "gap_at_Γ_eV": {"r²SCAN+rVV10": 2.22, "PBE0-D3(BJ)": 3.67}}, "rates": {"25 °C": {"log10_prefactor_per_s": 13.5, "log10_rate_once_there_per_s": -31.6, "log10_rate_at_1_bar_per_s": -43.1, "its_range_over_the_methods": [-45.3, -42.2], "free_energy_of_reaction_eV": -0.2}, "400 °C": {"log10_prefactor_per_s": 12.7, "log10_rate_once_there_per_s": -7.2, "log10_rate_at_1_bar_per_s": -15.5, "its_range_over_the_methods": [-16.5, -15.1], "free_energy_of_reaction_eV": 0.32}, "900 °C": {"log10_prefactor_per_s": 12.4, "log10_rate_once_there_per_s": 1.0, "log10_rate_at_1_bar_per_s": -6.0, "its_range_over_the_methods": [-6.6, -5.8], "free_energy_of_reaction_eV": 1.04}}}}, {"cell": 3, "atoms_M_and_X": [23, 10], "chosen_for": "being typical", "outcome": "The path has one saddle. The products' lowest form is 0.79 eV under the path's own end. M and X stay bonded in the products.", "over_the_free_gas_and_the_bare_film_eV": {"before the top": {"r²SCAN+rVV10": -0.12, "r²SCAN": -0.03, "rev-vdW-DF2": -0.15, "PBE0-D3(BJ)": -0.14}, "top": {"r²SCAN+rVV10": 3.07, "r²SCAN": 3.19, "rev-vdW-DF2": 3.03, "PBE0-D3(BJ)": 3.06}, "products": {"r²SCAN+rVV10": -0.57, "r²SCAN": -0.47, "rev-vdW-DF2": -0.45, "PBE0-D3(BJ)": -0.69}}, "barrier_eV": {"r²SCAN+rVV10": 3.19, "r²SCAN": 3.22, "rev-vdW-DF2": 3.18, "PBE0-D3(BJ)": 3.2}, "r²SCAN+rVV10": {"zero-point_energies_to_add_eV": {"before the top": 0.02, "top": 0.1, "products": 0.38}, "top's_imaginary_wavenumber_with_the_rest_of_the_film_held_per_cm": 1751, "bare_film": {"M's_neighbours_Å": "C 1.33, C 1.47, C 1.48", "X's_neighbours_Å": "C 1.33, C 1.50, C 1.51", "angles_at_X_from_M_degrees": [118, 120], "distances_Å": {"M–X": 1.33}, "Bader_charges": {"M": -0.12, "X": 0.08}, "gap_at_Γ_eV": {"r²SCAN+rVV10": 2.22, "PBE0-D3(BJ)": 3.67}}, "before the top": {"distances_Å": {"M–X": 1.33, "M–Y": 5.45, "Y–H": 0.75, "X–H": 5.88}, "Bader_charges": {"M": 0.08, "X": -0.11, "Y": 0.0, "H": -0.01}, "Y's_neighbours_Å": "H 0.75", "gap_at_Γ_eV": {"r²SCAN+rVV10": 2.22, "PBE0-D3(BJ)": 3.68}}, "top": {"distances_Å": {"M–X": 1.45, "M–Y": 1.5, "Y–H": 1.1, "X–H": 1.46}, "Bader_charges": {"M": -0.1, "X": -0.05, "Y": 0.24, "H": -0.08}, "gap_at_Γ_eV": {"r²SCAN+rVV10": 1.53, "PBE0-D3(BJ)": 2.95}}, "products": {"distances_Å": {"M–X": 1.49, "M–Y": 1.1, "Y–H": 3.0, "X–H": 1.1}, "Bader_charges": {"M": 0.03, "X": 0.05, "Y": 0.03, "H": -0.01}, "Y's_neighbours_Å": "C 1.10", "gap_at_Γ_eV": {"r²SCAN+rVV10": 2.24, "PBE0-D3(BJ)": 3.7}}, "atoms_about_M_at_the_top_Å": "C(M) 0.00 0.00 0.00; C(X) -0.82 0.90 0.80; C -0.47 -0.29 -1.35; C 1.40 -0.32 0.30; H(Y) 0.02 1.50 0.07; H 1.64 -1.13 1.00; H 0.10 -2.25 0.06; C 0.19 0.28 -2.40; H(H) -0.47 2.31 0.63; C 2.41 0.23 -0.40; C -0.45 0.88 2.28; C -2.28 0.99 0.36; C -1.78 -1.06 -1.48; H 0.60 1.16 2.33; C 2.09 1.42 -1.24; C 1.14 1.37 -2.19; H 1.13 -2.03 -1.72; C -2.83 0.02 -0.82; C -0.63 -0.44 2.98; H -2.74 0.61 1.28; H -1.02 1.66 2.81; C -2.78 2.44 0.20; H -2.45 2.81 -0.77; H -2.20 3.04 0.91; H 1.17 3.64 -1.32; C 1.79 3.59 1.49; H -0.31 4.34 0.04; C 0.91 3.72 2.50", "rates": {"25 °C": {"log10_prefactor_per_s": 9.1, "log10_rate_once_there_per_s": -44.8, "log10_rate_at_1_bar_per_s": -45.9, "its_range_over_the_methods": [-48.1, -45.4], "free_energy_of_reaction_eV": 0.13}, "400 °C": {"log10_prefactor_per_s": 8.8, "log10_rate_once_there_per_s": -15.0, "log10_rate_at_1_bar_per_s": -16.8, "its_range_over_the_methods": [-17.7, -16.5], "free_energy_of_reaction_eV": 0.67}, "900 °C": {"log10_prefactor_per_s": 8.6, "log10_rate_once_there_per_s": -5.1, "log10_rate_at_1_bar_per_s": -6.9, "its_range_over_the_methods": [-7.4, -6.7], "free_energy_of_reaction_eV": 1.42}}}}], "run_times": ["r²SCAN+rVV10 relaxation of the film alone, in VASP, 3 runs (150 atoms): 166 to 222 s each on 16 vCPUs (AMD EPYC).", "a search for the reaction's paths with the learned potential PET-MAD and D3(BJ), 3 runs (152 atoms): 3,298 to 6,843 s each on 8 vCPUs (Intel Xeon).", "r²SCAN+rVV10 search for the saddle and its two sides, in VASP, with the learned potential PET-MAD choosing the steps, 7 runs (152 atoms): 1,215 to 3,431 s each on 16 vCPUs (AMD EPYC, Intel Xeon).", "r²SCAN+rVV10 relaxation of the products, in VASP, with the learned potential PET-MAD choosing the steps, 7 runs (152 atoms): 137 to 196 s each on 16 vCPUs (AMD EPYC, Intel Xeon).", "single points in r²SCAN+rVV10, then rev-vdW-DF2, then r²SCAN, then PBE0-D3(BJ), in VASP, 20 runs (2 to 152 atoms): 162 to 1,947 s each on 16 vCPUs (AMD EPYC, Intel Xeon).", "r²SCAN+rVV10 vibrations of the reacting atoms, by finite differences, in VASP, 24 runs (150 to 152 atoms): 499 to 3,182 s each on 16 vCPUs (AMD EPYC, Intel Xeon).", "r²SCAN+rVV10 single points with no spin, opposed spins and as a triplet, in VASP, 12 runs (152 atoms): 349 to 512 s each on 16 vCPUs (AMD EPYC, Intel Xeon).", "r²SCAN+rVV10 relaxation of the film once the gas is taken out, in VASP, with the learned potential PET-MAD choosing the steps, 7 runs (150 atoms): 119 to 277 s each on 16 vCPUs (AMD EPYC, Intel Xeon).", "r²SCAN+rVV10 relaxation and vibrations of the free gas, in VASP (2 atoms): 198 s on 16 vCPUs (AMD EPYC)."]}